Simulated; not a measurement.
{"formula": "Ba2GdInSe5", "space_group": "Cmc2_1", "property": "formation and cohesive energy", "units": {"formation energy": "eV per atom", "cohesive energy": "eV per atom"}, "notes": ["The measured volume is a single paper's, mostly at room temperature, and other papers' can differ from it by 1 or 2%.", "These energies are for 0 K, without zero-point motion, and without spin–orbit coupling unless their method names it.", "The starting structure is a measured one from the Crystallography Open Database, with 18 atoms in the primitive cell.", "Each ground state has the lowest of a few collinear magnetic orders, which needn't be the real crystal's.", "A method without structure_from relaxed the crystal itself. Its time sums all of its runs on this crystal, with any search of magnetic orders. A method with structure_from starts from that ground state, whose runs its time leaves out, and so does one with relaxed_again_from, which then relaxes the crystal by its own method. Runs on elements and free atoms, which many crystals share, are mostly left out too. Machines differ, so like runs' times can differ severalfold. K-points are counted before symmetry."], "calculated": {"the local density approximation": [{"method": "LDA", "program": "our DFT code", "notes": ["Its PAW files were made for PBE, and in tests two programs' LDA formation energies typically differed by 0.01 eV per atom, and by 0.02 in oxides."], "values": {"formation energy": -1.669}, "volume_above_measured_percent": -5.3, "magnetic_order": "antiferromagnetic", "vCPU_hours": 2.2, "longest_run": "Our DFT code, LDA single point with band energies (36 atoms, 40 k-points, bands at 78 k-points, spin-polarised): 3.0 min on 16 vCPUs (AMD EPYC)", "notes_on_the_results": {"notes": ["Its formation energy is from bcc Ba (space group Im-3m), hcp Gd (space group P6_3/mmc, antiferromagnetic in LDA, unlike the real metal), tetragonal In (space group I4/mmm) and trigonal Se (space group P3_121)."]}}], "GGAs": [{"method": "AM05", "program": "VASP 6.6.1", "values": {"formation energy": -1.633}, "volume_above_measured_percent": 0.3, "magnetic_order": "antiferromagnetic, undecided", "notes_on_the_results": {"notes": ["Its formation energy is from bcc Ba (space group Im-3m), hcp Gd (space group P6_3/mmc, antiferromagnetic in AM05, unlike the real metal), tetragonal In (space group I4/mmm) and trigonal Se (space group P3_121)."]}}, {"method": "BLYP", "program": "our DFT code", "values": {"formation energy": -1.703}, "volume_above_measured_percent": 12.6, "magnetic_order": "antiferromagnetic", "vCPU_hours": 2.1, "longest_run": "Our DFT code, BLYP single point with band energies (36 atoms, 40 k-points, bands at 34 k-points, spin-polarised): 2.5 min on 16 vCPUs (AMD EPYC)", "notes_on_the_results": {"notes": ["Its formation energy is from bcc Ba (space group Im-3m), hcp Gd (space group P6_3/mmc, antiferromagnetic in BLYP, unlike the real metal), tetragonal In (space group I4/mmm) and trigonal Se (space group P3_121)."]}}, {"method": "PBE", "program": "VASP 6.6.1", "values": {"formation energy": -1.652}, "volume_above_measured_percent": 4.9, "magnetic_order": "antiferromagnetic, undecided", "notes_on_the_results": {"notes": ["Its formation energy is from bcc Ba (space group Im-3m), hcp Gd (space group P6_3/mmc, antiferromagnetic in PBE, unlike the real metal), tetragonal In (space group I4/mmm) and trigonal Se (space group P3_121)."]}}, {"method": "PBE", "program": "our DFT code", "values": {"formation energy": -1.653}, "volume_above_measured_percent": 4.8, "magnetic_order": "antiferromagnetic", "vCPU_hours": 1.9, "longest_run": "Our DFT code, PBE single point with band energies (36 atoms, 40 k-points, bands at 64 k-points, spin-polarised): 3.2 min on 16 vCPUs (AMD EPYC)", "notes_on_the_results": {"notes": ["Its formation energy is from bcc Ba (space group Im-3m), hcp Gd (space group P6_3/mmc, antiferromagnetic in PBE, unlike the real metal), tetragonal In (space group I4/mmm) and trigonal Se (space group P3_121)."]}}, {"method": "PBEsol", "program": "our DFT code", "values": {"formation energy": -1.653}, "volume_above_measured_percent": -1.8, "magnetic_order": "antiferromagnetic", "vCPU_hours": 3.1, "longest_run": "Our DFT code, PBEsol single point with band energies (36 atoms, 40 k-points, bands at 55 k-points, spin-polarised): 5.3 min on 16 vCPUs (Intel Xeon)", "notes_on_the_results": {"notes": ["Its formation energy is from bcc Ba (space group Im-3m), hcp Gd (space group P6_3/mmc, antiferromagnetic in PBEsol, unlike the real metal), tetragonal In (space group I4/mmm) and trigonal Se (space group P3_121)."]}}, {"method": "PBEsol", "program": "VASP 6.6.1", "values": {"formation energy": -1.651}, "volume_above_measured_percent": -1.7, "magnetic_order": "antiferromagnetic, undecided", "notes_on_the_results": {"notes": ["Its formation energy is from bcc Ba (space group Im-3m), hcp Gd (space group P6_3/mmc, antiferromagnetic in PBEsol, unlike the real metal), tetragonal In (space group I4/mmm) and trigonal Se (space group P3_121)."]}}, {"method": "revPBE", "program": "our DFT code", "values": {"formation energy": -1.608}, "volume_above_measured_percent": 8.9, "magnetic_order": "antiferromagnetic", "vCPU_hours": 2.3, "longest_run": "Our DFT code, revPBE single point with band energies (36 atoms, 40 k-points, bands at 34 k-points, spin-polarised): 2.4 min on 16 vCPUs (Intel Xeon)"}, {"method": "RPBE", "program": "our DFT code", "values": {"formation energy": -1.596}, "volume_above_measured_percent": 10.5, "magnetic_order": "antiferromagnetic", "vCPU_hours": 2.2, "longest_run": "Our DFT code, RPBE single point with band energies (36 atoms, 40 k-points, bands at 34 k-points, spin-polarised): 3.3 min on 16 vCPUs (Intel Xeon)"}], "GGAs with dispersion forces": [{"method": "BEEF-vdW", "program": "VASP 6.6.1", "values": {"formation energy": -1.689}, "volume_above_measured_percent": 7.2, "magnetic_order": "antiferromagnetic, undecided", "notes_on_the_results": {"notes": ["Its formation energy is from bcc Ba (space group Im-3m), hcp Gd (space group P6_3/mmc, antiferromagnetic in BEEF-vdW, unlike the real metal), tetragonal In (space group I4/mmm) and trigonal Se (space group P3_121)."]}}, {"method": "optB86b-vdW", "program": "VASP 6.6.1", "values": {"formation energy": -1.7}, "volume_above_measured_percent": 0.7, "magnetic_order": "antiferromagnetic, undecided", "notes_on_the_results": {"notes": ["Its formation energy is from bcc Ba (space group Im-3m), hcp Gd (space group P6_3/mmc, antiferromagnetic in optB86b-vdW, unlike the real metal), tetragonal In (space group I4/mmm) and trigonal Se (space group P3_121)."]}}, {"method": "optB88-vdW", "program": "VASP 6.6.1", "values": {"formation energy": -1.734}, "volume_above_measured_percent": 2.5, "magnetic_order": "antiferromagnetic, undecided", "notes_on_the_results": {"notes": ["Its formation energy is from bcc Ba (space group Im-3m), hcp Gd (space group P6_3/mmc, antiferromagnetic in optB88-vdW, unlike the real metal), tetragonal In (space group I4/mmm) and trigonal Se (space group P3_121)."]}}, {"method": "PBE+D3", "program": "our DFT code", "values": {"formation energy": -1.678}, "volume_above_measured_percent": -0.6, "magnetic_order": "antiferromagnetic", "vCPU_hours": 2.6, "longest_run": "Our DFT code, PBE+D3 single point with band energies (36 atoms, 40 k-points, bands at 55 k-points, spin-polarised): 4.2 min on 16 vCPUs (Intel Xeon)", "notes_on_the_results": {"notes": ["Its formation energy is from bcc Ba (space group Im-3m), hcp Gd (space group P6_3/mmc, antiferromagnetic in PBE+D3, unlike the real metal), fcc In (space group Fm-3m, not its usual form) and trigonal Se (space group P3_121)."]}}, {"method": "rev-vdW-DF2", "program": "VASP 6.6.1", "values": {"formation energy": -1.69}, "volume_above_measured_percent": 1.0, "magnetic_order": "antiferromagnetic, undecided", "notes_on_the_results": {"notes": ["Its formation energy is from bcc Ba (space group Im-3m), hcp Gd (space group P6_3/mmc, antiferromagnetic in rev-vdW-DF2, unlike the real metal), tetragonal In (space group I4/mmm) and trigonal Se (space group P3_121)."]}}, {"method": "revPBE+D3", "program": "our DFT code", "values": {"formation energy": -1.678}, "volume_above_measured_percent": -1.7, "magnetic_order": "antiferromagnetic", "vCPU_hours": 2.2, "longest_run": "Our DFT code, revPBE+D3 single point with band energies (36 atoms, 40 k-points, bands at 55 k-points, spin-polarised): 3.0 min on 16 vCPUs (AMD EPYC)", "notes_on_the_results": {"notes": ["Its formation energy is from bcc Ba (space group Im-3m), hcp Gd (space group P6_3/mmc, antiferromagnetic in revPBE+D3, unlike the real metal), fcc In (space group Fm-3m, not its usual form) and trigonal Se (space group P3_121)."]}}, {"method": "rVV10", "program": "VASP 6.6.1", "values": {"formation energy": -1.658}, "volume_above_measured_percent": 4.5, "magnetic_order": "antiferromagnetic, undecided", "notes_on_the_results": {"notes": ["Its formation energy is from bcc Ba (space group Im-3m), hcp Gd (space group P6_3/mmc, antiferromagnetic in rVV10, unlike the real metal), fcc In (space group Fm-3m, not its usual form) and trigonal Se (space group P3_121)."]}}, {"method": "vdW-DF-cx", "program": "VASP 6.6.1", "values": {"formation energy": -1.688}, "volume_above_measured_percent": -1.2, "magnetic_order": "antiferromagnetic, undecided", "notes_on_the_results": {"notes": ["Its formation energy is from bcc Ba (space group Im-3m), hcp Gd (space group P6_3/mmc, antiferromagnetic in vdW-DF-cx, unlike the real metal), tetragonal In (space group I4/mmm) and trigonal Se (space group P3_121)."]}}, {"method": "vdW-DF2", "program": "VASP 6.6.1", "values": {"formation energy": -1.723}, "volume_above_measured_percent": 12.6, "magnetic_order": "antiferromagnetic, undecided", "notes_on_the_results": {"notes": ["Its formation energy is from bcc Ba (space group Im-3m), hcp Gd (space group P6_3/mmc, antiferromagnetic in vdW-DF2, unlike the real metal), tetragonal In (space group I4/mmm) and trigonal Se (space group P3_121)."]}}, {"method": "vdW-DF3-opt2", "program": "VASP 6.6.1", "values": {"formation energy": -1.687}, "volume_above_measured_percent": 0.1, "magnetic_order": "antiferromagnetic, undecided", "notes_on_the_results": {"notes": ["Its formation energy is from bcc Ba (space group Im-3m), hcp Gd (space group P6_3/mmc, antiferromagnetic in vdW-DF3-opt2, unlike the real metal), tetragonal In (space group I4/mmm) and trigonal Se (space group P3_121)."]}}], "meta-GGAs": [{"method": "LAK", "program": "VASP 6.6.1", "values": {"formation energy": -1.862}, "volume_above_measured_percent": 8.0, "magnetic_order": "ferromagnetic, undecided"}, {"method": "r²SCAN", "program": "our DFT code", "values": {"formation energy": -1.916, "cohesive energy": 4.49}, "volume_above_measured_percent": 3.6, "magnetic_order": "antiferromagnetic", "vCPU_hours": 3.0, "longest_run": "Our DFT code, r²SCAN single point with band energies (36 atoms, 40 k-points, bands at 64 k-points, spin-polarised): 3.9 min on 16 vCPUs (AMD EPYC)"}, {"method": "r²SCAN", "program": "VASP 6.6.1", "values": {"formation energy": -1.917, "cohesive energy": 4.49}, "volume_above_measured_percent": 3.7, "magnetic_order": "ferromagnetic, undecided"}, {"method": "r²SCAN", "program": "ABINIT 10.8.3", "values": {"formation energy": -1.896}, "volume_above_measured_percent": 4.4, "magnetic_order": "ferromagnetic, undecided"}, {"method": "r²SCAN+D3", "program": "our DFT code", "values": {"formation energy": -1.933}, "volume_above_measured_percent": 1.2, "magnetic_order": "antiferromagnetic", "vCPU_hours": 2.5, "longest_run": "Our DFT code, r²SCAN+D3 single point with band energies (36 atoms, 40 k-points, bands at 55 k-points, spin-polarised): 2.9 min on 16 vCPUs (AMD EPYC)", "notes_on_the_results": {"notes": ["Its formation energy is from bcc Ba (space group Im-3m), ferromagnetic hcp Gd (space group P6_3/mmc), fcc In (space group Fm-3m, not its usual form) and trigonal Se (space group P3_121)."]}}, {"method": "r²SCAN+D4", "program": "our DFT code", "values": {"formation energy": -1.919}, "volume_above_measured_percent": 2.1, "magnetic_order": "antiferromagnetic", "vCPU_hours": 2.6, "longest_run": "Our DFT code, r²SCAN+D4 single point with band energies (36 atoms, 40 k-points, bands at 64 k-points, spin-polarised): 3.1 min on 16 vCPUs (AMD EPYC)", "notes_on_the_results": {"notes": ["Its formation energy is from bcc Ba (space group Im-3m), ferromagnetic hcp Gd (space group P6_3/mmc), fcc In (space group Fm-3m, not its usual form) and trigonal Se (space group P3_121)."]}}, {"method": "r²SCAN+rVV10", "program": "our DFT code", "values": {"formation energy": -1.924, "cohesive energy": 4.69}, "volume_above_measured_percent": 1.1, "magnetic_order": "antiferromagnetic", "vCPU_hours": 2.9, "longest_run": "Our DFT code, r²SCAN+rVV10 single point with band energies (36 atoms, 40 k-points, bands at 55 k-points, spin-polarised): 2.6 min on 16 vCPUs (AMD EPYC)"}], "hybrid functionals": [{"method": "B3LYP", "program": "our DFT code", "values": {"formation energy": -1.894}, "volume_above_measured_percent": 9.8, "magnetic_order": "antiferromagnetic, undecided", "vCPU_hours": 23, "longest_run": "Our DFT code, B3LYP single point (36 atoms, 6 k-points, spin-polarised): 20 min on 32 vCPUs (AMD EPYC)"}, {"method": "HSE06", "program": "our DFT code", "values": {"formation energy": -1.841}, "volume_above_measured_percent": 3.5, "magnetic_order": "antiferromagnetic, undecided", "vCPU_hours": 32, "longest_run": "Our DFT code, HSE06 single point (36 atoms, 6 k-points, spin-polarised): 25 min on 32 vCPUs (AMD EPYC)"}, {"method": "HSE06+D3", "program": "our DFT code", "values": {"formation energy": -1.916}, "volume_above_measured_percent": -3.5, "magnetic_order": "antiferromagnetic, undecided", "vCPU_hours": 27, "longest_run": "Our DFT code, HSE06+D3 single point (36 atoms, 6 k-points, spin-polarised): 25 min on 32 vCPUs (AMD EPYC)", "notes_on_the_results": {"notes": ["Its formation energy is from bcc Ba (space group Im-3m), ferromagnetic hcp Gd (space group P6_3/mmc), fcc In (space group Fm-3m, not its usual form) and trigonal Se (space group P3_121)."]}}, {"method": "HSEsol", "program": "our DFT code", "values": {"formation energy": -1.863}, "volume_above_measured_percent": -0.9, "magnetic_order": "antiferromagnetic, undecided", "vCPU_hours": 125, "longest_run": "Our DFT code, HSEsol relaxation (36 atoms, 6 k-points, spin-polarised, 7 steps): 2.1 h on 32 vCPUs (AMD EPYC)"}, {"method": "PBE0", "program": "our DFT code", "values": {"formation energy": -1.866}, "volume_above_measured_percent": 3.4, "magnetic_order": "antiferromagnetic, undecided", "vCPU_hours": 20, "longest_run": "Our DFT code, PBE0 single point (36 atoms, 6 k-points, spin-polarised): 17 min on 32 vCPUs (AMD EPYC)"}, {"method": "r²SCAN0", "program": "our DFT code", "values": {"formation energy": -2.029}, "volume_above_measured_percent": 3.1, "magnetic_order": "antiferromagnetic, undecided", "vCPU_hours": 20, "longest_run": "Our DFT code, r²SCAN0 single point (36 atoms, 6 k-points, spin-polarised): 17 min on 32 vCPUs (AMD EPYC)", "notes_on_the_results": {"notes": ["Its formation energy is from bcc Ba (space group Im-3m), hcp Gd (space group P6_3/mmc, antiferromagnetic in the lowest state that our search found in r²SCAN0, unlike the real metal), tetragonal In (space group I4/mmm) and trigonal Se (space group P3_121)."]}}, {"method": "r²SCANh", "program": "our DFT code", "values": {"formation energy": -1.964}, "volume_above_measured_percent": 3.4, "magnetic_order": "antiferromagnetic, undecided", "vCPU_hours": 34, "longest_run": "Our DFT code, r²SCANh single point (36 atoms, 6 k-points, spin-polarised): 37 min on 32 vCPUs (Intel Xeon)"}]}, "without_a_value": [{"methods": ["SCAN in VASP"], "why": "Our set-up doesn't run it."}, {"methods": ["revTPSS in VASP"], "why": "Our set-up doesn't run it."}, {"methods": ["MS2 in VASP"], "why": "Our set-up doesn't run it."}, {"methods": ["r²SCAN-L in VASP"], "why": "Our set-up doesn't run it."}, {"methods": ["OFR2 in VASP"], "why": "Our set-up doesn't run it."}]}